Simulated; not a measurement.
{"formula": "Cu2CdGeSe2S2", "space_group": "Fmm2", "property": "dielectric response", "method": {"name": "r²SCAN perturbation theory, at 0 K", "program": "dft"}, "notes": ["In our tests on crystals that have gaps under 1.5 eV and no Pb or Bi, the electronic permittivity was up to 40% off.", "Our six compounds of Cu had electronic permittivities 15 to 38% too high.", "The indices and the reflectance, at normal incidence, hold well below the gap and above the vibrations, and the polarisability is by Clausius and Mossotti's relation. A single permittivity is a mean over directions, and the single index and the reflectance follow from the mean electronic permittivity. The principal indices are listed lowest first, and the birefringence is their spread.", "Tensors have x along a and y in the plane of a and b, and a Born tensor is that of the atom at its site's listed position, with a row for each direction of the field.", "The listed frequencies are harmonic, at Γ and transverse, with each degenerate set given once. Stability away from Γ wasn't calculated.", "The static permittivity is for a cell that keeps its shape, so it leaves out any part from a piezoelectric strain.", "The remaining notes are on the crystal's structure and ground state.", "r²SCAN puts Cu's and Ag's filled d levels too high, so such a compound's gap is typically 0.6 to 1.1 eV too narrow, and can close."], "caution": "Some of these results are doubtful; see the notes after them.", "structure": {"cell": {"a": 7.944, "b": 7.976, "c": 10.792}, "sites": [["Cu", "8b", 0.25, 0.25, 0], ["Cd", "4a", 0, 0, 0.228], ["Ge", "4a", 0, 0, 0.7329], ["Se", "8c", 0, 0.2324, 0.8714], ["S", "8d", 0.2248, 0, 0.6024]], "relaxed_in": "r²SCAN", "starting_structure": "a calculated one from the Open Quantum Materials Database"}, "values": {"static_permittivity": 12.4, "electronic_permittivity": 9.6, "ionic_permittivity": 2.82, "refractive_index": 3.1, "principal_refractive_indices": [3.014, 3.09, 3.191], "birefringence": 0.177, "reflectance_below_the_gap": 0.262, "electronic_polarisability_Å3_per_formula_unit": 30.3, "static_permittivity_tensor": [[12.5, 0, 0], [0, 12.6, 0], [0, 0, 12.3]], "electronic_permittivity_tensor": [[9.08, 0, 0], [0, 9.55, 0], [0, 0, 10.2]], "born_charges_e": [{"site": "Cu", "mean": 0.88, "tensor": [[1.01, 0.44, 0], [-0.28, 0.81, 0], [0, 0, 0.83]]}, {"site": "Cd", "mean": 2.39, "tensor": [[2.62, 0, 0], [0, 2.62, 0], [0, 0, 1.91]]}, {"site": "Ge", "mean": 2.79, "tensor": [[2.67, 0, 0], [0, 2.62, 0], [0, 0, 3.07]]}, {"site": "Se", "mean": -1.56, "tensor": [[-0.92, 0, 0], [0, -2.25, 0.06], [0, -0.21, -1.53]]}, {"site": "S", "mean": -1.91, "tensor": [[-2.74, 0, 0.08], [0, -1.18, 0], [0.36, 0, -1.8]]}], "infrared_active_frequencies_cm-1": [52, 53, 75, 97, 102, 142, 143, 157, 180, 185, 194, 238, 251, 257, 265, 272, 338, 340], "permittivity_that_each_adds": [0.22, 0.06, 0.04, 0.0, 0.11, 0.16, 0.13, 0.15, 0.15, 0.29, 0.08, 0.03, 0.38, 0.35, 0.02, 0.21, 0.28, 0.17], "other_optical_frequencies_cm-1": [71, 182, 291], "highest_polar_longitudinal_frequency_cm-1": 356}, "ground_state": {"method": "r²SCAN", "program": "dft", "energy_above_hull_meV_per_atom": 16, "magnetic_order": "none"}, "notes_on_the_results": {"notes": ["The k-mesh may be coarse for the vibrations. It wasn't refined further, since a small error in their forces would change the static permittivity by under 4%.", "The least direct gap is only 0.48 eV in r²SCAN, whose gaps are usually too narrow, so the electronic permittivity and the figures that follow from it may be too large. In our tests r²SCAN's ε∞ was 7% above measurement in GaAs, but 29% in Cu₂O, whose band edge has d states.", "Of the 2.82 that the ions add to the mean permittivity, 0.38 comes from the vibration at 251 cm⁻¹ (kinetic energy 84% S), 0.35 from that at 257 cm⁻¹ (43% S, 33% Ge, 13% Cu and 11% Se) and 0.29 from that at 185 cm⁻¹ (69% Se, 20% Cd and 11% Cu). The lowest vibration that adds 0.1 or more is at 52 cm⁻¹ (41% Cu, 33% Cd and 16% Se), and adds 0.22. The polar vibrations' mean frequency, weighted by what each adds and taken over inverse squares, is 128 cm⁻¹.", "The lowest optical vibration's kinetic energy is 41% Cu, 33% Cd and 16% Se, and the highest one's 75% S and 23% Ge."], "on_the_method": {"known_error": "In our tests against measurements, in r²SCAN, electronic permittivities over 5, in transition metals' compounds, were typically 16% too high (12 crystals), and static ones under 20 in those compounds were 13% off (10, mostly measured at room temperature)."}}, "run_times": {"this_property": ["r²SCAN DFPT Γ-point phonons, permittivity and Born charges with their ground state (8 atoms, 245 k-points, further k-points of its own for the field's response): 1.8 min on 16 vCPUs (AMD EPYC)."]}}